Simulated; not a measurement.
{"formula": "MgSnN2", "space_group": "I-42d", "property": "phonon spectrum", "method": {"name": "harmonic phonons by finite displacements in r²SCAN", "program": "The DFT code for the forces and phonopy 4.13 for the interpolation, with our own scripts for the force constants and sums", "known_error": "In our tests of r²SCAN on insulators without moments, the highest optical frequency at Γ, without any longitudinal shift, was typically 1.3% from the measured one (91 crystals) and the entropy at 298 K 1.2% (62), with nine in ten within about 6 and 4%, but one soft polar mode was 30% too low."}, "notes": ["The force constants are from frozen waves at 10 distinct wavevectors, on a superlattice that is at least 13 Å across.", "The LO–TO splitting is from Born charges and ε∞ found by perturbation theory with r²SCAN.", "The optical frequencies at Γ are without the shift of the longitudinal modes.", "The sums over the modes are given whether or not the crystal survives to each temperature, and leave out anharmonicity and thermal expansion.", "An instability between the calculated wavevectors could be missed, as could a weak one to a uniform strain.", "The Debye temperature is that of a Debye spectrum with the same mean frequency, and can lie far from the usual one, which rests on the sound waves.", "The dispersion's lines are in the reciprocal axes of the conventional cell, and run from Γ up to the wave that doubles the primitive cell. A point with * is interpolated, which is least sure for the lowest branches, and can make a real mode imaginary. At ζ = 0 the longitudinal modes have their shift for that direction.", "Wavevectors q are in the reciprocal axes of the conventional cell.", "The values leave out spin–orbit coupling.", "The remaining notes are on the crystal's structure and ground state.", "The gap in r²SCAN is typically 20 to 30% too narrow, by our tests."], "values": {"has_imaginary_modes": false, "highest_frequency_cm-1": 707, "optical_frequencies_at_gamma_cm-1": [169, 169, 207, 233, 277, 277, 336, 336, 373, 481, 481, 492, 500, 538, 538, 559, 597, 607, 607, 621, 657], "highest_longitudinal_frequency_at_gamma_cm-1": 707, "frequencies_at_zone_boundary_cm-1": {"q = (1/2, 0, 1/2)": [94, 122, 138, 165, 173, 179, 255, 256, 264, 313, 333, 346, 478, 492, 493, 501, 549, 567, 574, 600, 612, 627, 661, 681], "q = (1/2, 1/2, 0)": [98, 98, 118, 118, 155, 155, 235, 235, 309, 309, 374, 374, 486, 486, 491, 491, 543, 543, 571, 571, 622, 622, 657, 657], "q = (0, 0, 1)": [113, 113, 139, 139, 166, 166, 235, 235, 262, 262, 377, 377, 480, 480, 527, 527, 547, 547, 585, 585, 600, 600, 687, 687]}, "dispersion_cm-1": {"(ζ, 0, 0)": {"ζ = 0": [0, 0, 0, 169, 169, 207, 233, 277, 278, 336, 337, 373, 481, 492, 493, 500, 538, 559, 591, 597, 607, 621, 657, 694], "ζ = 1/4*": [66, 71, 95, 161, 180, 190, 227, 275, 279, 332, 334, 361, 479, 491, 493, 499, 544, 557, 589, 601, 603, 628, 656, 689], "ζ = 1/2": [105, 116, 119, 150, 184, 201, 229, 261, 276, 316, 333, 344, 477, 490, 493, 503, 551, 559, 579, 605, 609, 627, 661, 681], "ζ = 3/4*": [109, 122, 122, 157, 165, 193, 231, 244, 272, 281, 352, 362, 480, 483, 512, 518, 546, 559, 576, 601, 602, 612, 678, 681], "ζ = 1": [113, 113, 139, 139, 166, 166, 235, 235, 262, 262, 377, 377, 480, 480, 527, 527, 547, 547, 585, 585, 600, 600, 687, 687]}, "(ζ, ζ, 0)": {"ζ = 0": [0, 0, 0, 169, 169, 207, 233, 277, 278, 336, 337, 373, 481, 492, 493, 500, 538, 559, 591, 597, 607, 621, 657, 694], "ζ = 1/8*": [32, 54, 80, 164, 176, 197, 227, 272, 282, 332, 340, 367, 479, 490, 495, 500, 540, 558, 589, 594, 612, 622, 656, 692], "ζ = 1/4": [62, 97, 132, 155, 167, 179, 216, 265, 285, 328, 352, 360, 478, 487, 498, 499, 542, 552, 584, 589, 620, 623, 653, 682], "ζ = 3/8*": [85, 106, 131, 142, 155, 158, 213, 266, 283, 323, 367, 368, 481, 486, 492, 499, 543, 544, 574, 578, 622, 623, 653, 668], "ζ = 1/2": [98, 98, 118, 118, 155, 155, 235, 235, 309, 309, 374, 374, 486, 486, 491, 491, 543, 543, 571, 571, 622, 622, 657, 657]}, "(0, 0, ζ)": {"ζ = 0": [0, 0, 0, 169, 169, 207, 236, 277, 277, 336, 336, 373, 481, 481, 500, 538, 538, 559, 559, 597, 607, 607, 657, 707], "ζ = 1/4*": [39, 39, 52, 165, 165, 204, 235, 269, 269, 344, 344, 361, 481, 481, 505, 539, 539, 549, 568, 595, 606, 606, 660, 706], "ζ = 1/2": [73, 73, 100, 157, 157, 195, 233, 253, 253, 333, 360, 360, 481, 481, 514, 540, 542, 542, 576, 592, 604, 604, 667, 703], "ζ = 3/4*": [100, 100, 140, 146, 146, 182, 239, 240, 240, 296, 372, 372, 480, 480, 521, 533, 545, 545, 581, 589, 601, 601, 677, 696], "ζ = 1": [113, 113, 139, 139, 166, 166, 235, 235, 262, 262, 377, 377, 480, 480, 527, 527, 547, 547, 585, 585, 600, 600, 687, 687]}}, "density_of_states": {"bin_width_cm-1": 40, "percent_of_modes": [0, 2, 7, 8, 8, 5, 7, 3, 9, 2, 0, 2, 14, 8, 9, 9, 6, 2]}, "mean_frequency_cm-1": 392, "mean_frequency_by_element_cm-1": {"Mg": 328, "Sn": 187, "N": 527}, "debye_temperature_of_the_mean_frequency_K": 752, "widest_gap_cm-1": 100, "branch_groups": [{"branches": 12, "range_cm-1": [0, 377], "kinetic_energy_percent": {"Sn": 47, "Mg": 40, "N": 13}}, {"branches": 10, "range_cm-1": [477, 630], "kinetic_energy_percent": {"N": 86, "Mg": 11}}, {"branches": 2, "range_cm-1": [652, 707], "kinetic_energy_percent": {"N": 93}}], "zero_point_energy_meV_per_atom": 72.9, "vibrational_free_energy_meV_per_atom": {"50 K": 73, "100 K": 72, "200 K": 64, "298 K": 50, "600 K": -29, "1000 K": -187}, "vibrational_entropy_J_per_K_mol_atoms": {"50 K": 1.0, "100 K": 3.9, "200 K": 10.8, "298 K": 17.2, "600 K": 31.8, "1000 K": 43.8}, "isochoric_heat_capacity_J_per_K_mol_atoms": {"50 K": 2.3, "100 K": 6.6, "200 K": 13.7, "298 K": 18.2, "600 K": 22.8, "1000 K": 24.1}, "isochoric_specific_heat_at_298_K_J_per_g_K": 0.425, "mean_on_site_force_constant_N_per_m": {"Mg": 172, "Sn": 361, "N": 244}, "rms_displacement_along_one_axis_at_298_K_Å": {"Mg": 0.074, "Sn": 0.064, "N": 0.073}, "rms_displacement_along_one_axis_at_0_K_Å": {"Mg": 0.05, "Sn": 0.032, "N": 0.052}, "rms_displacement_by_axis_at_298_K_Å": {"Mg": {"c": 0.076, "perpendicular to c": 0.073}, "Sn": {"c": 0.063, "perpendicular to c": 0.065}, "N": {"c": 0.074, "perpendicular to c": 0.073}}}, "structure": {"cell": {"a": 4.83, "c": 9.564}, "sites": [["Mg", "4a", 0, 0, 0], ["Sn", "4b", 0, 0, 0.5], ["N", "8d", 0.254, 0.25, 0.125]], "relaxed_in": "r²SCAN", "starting_structure": "a calculated one from the Open Quantum Materials Database"}, "ground_state": {"method": "r²SCAN", "program": "dft", "energy_above_hull_meV_per_atom": 21, "magnetic_order": "none"}, "notes_on_the_results": {"notes": ["The zone's boundary is listed only where a wave doubles the cell. The softest mode there has 87% of its kinetic energy on Sn.", "The remaining notes are on the crystal's structure and ground state.", "The crystal lies 21 meV per atom above another structure of this formula, one from the Materials Project in space group Pna2_1."]}, "run_times": {"this_property": ["r²SCAN single point, 9 runs (8 atoms, 256 k-points): 13 to 30 s each on 4 vCPUs (AMD EPYC), summing to 3.4 min.", "r²SCAN single point, 60 runs: from 10 s (16 atoms, 128 k-points) to 42 s (32 atoms, 64 k-points) on 16 vCPUs, summing to 23 min.", "r²SCAN DFPT permittivity and Born charges with their ground state (8 atoms, 200 k-points, further k-points of its own for the field's response): 23 s on 16 vCPUs (AMD EPYC).", "phonopy, phonon spectrum and thermal properties from given force constants (8 atoms): 2 s on 4 vCPUs (Intel Xeon).", "phonopy, phonon density of states from given force constants (8 atoms): 2 s on 4 vCPUs (Intel Xeon).", "phonopy, phonon dispersion from given force constants (8 atoms): 1 s on 4 vCPUs (Intel Xeon).", "Together these used 6.3 vCPU-hours."]}}